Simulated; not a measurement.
{"formula": "Pb6CdTeO10", "space_group": "C222_1", "property": "spin–orbit splittings at the band edges", "method": {"name": "r²SCAN with spin–orbit coupling", "program": "dft", "known_error": "In our tests on 11 semiconductors with no atom heavier than tellurium, r²SCAN's split-off energies were typically 5% under the measured ones (in Carrier and Wei, arXiv:cond-mat/0403409), while its gaps are usually too narrow, and its spin splittings have had only one test against measurement (Sakano et al., arXiv:1205.3005)."}, "notes": ["The bands, and so the gap, were made self-consistent with spin–orbit coupling, with no atom moved.", "Coordinates of k are in the reciprocal axes of the conventional cell.", "The remaining notes are on the crystal's structure and ground state.", "The gap in r²SCAN is typically 20 to 30% too narrow, by our tests.", "With spin–orbit coupling a gap in r²SCAN is usually too narrow, so it needn't be nearer the real one than the gap without."], "caution": "The crystal's structure or ground state is in some doubt; see the notes after the results.", "structure": {"cell": {"a": 9.233, "b": 11.643, "c": 11.396}, "sites": [["Pb", "4a", 0.1979, 0, 0], ["Pb", "4b", 0, 0.4932, 0.25], ["Pb", "8c", 0.002, 0.2794, 0.9839], ["Pb", "8c", 0.2112, 0.214, 0.2617], ["Cd", "4b", 0, 0.9234, 0.25], ["Te", "4a", 0.8247, 0, 0], ["O", "8c", 0.0186, 0.0603, 0.3985], ["O", "8c", 0.125, 0.3779, 0.6538], ["O", "8c", 0.1459, 0.1728, 0.8712], ["O", "8c", 0.1692, 0.1396, 0.5925], ["O", "8c", 0.184, 0.431, 0.8952]], "relaxed_in": "r²SCAN", "starting_structure": "a calculated one from the Materials Project"}, "values": {"r²SCAN_gap_without_the_coupling_eV": 2.58, "r²SCAN_gap_with_the_coupling_eV": 2.43, "valence_top_at": "near k = (0, 1, 0.08)", "conduction_bottom_at": "near k = (0, 0.04, 0)", "valence_spin_splitting_meV": 16, "valence_spin_splitting_coefficient_α_eV_Å": 0.18, "conduction_spin_splitting_meV": 17, "conduction_spin_splitting_coefficient_α_eV_Å": 0.38}, "ground_state": {"method": "r²SCAN", "program": "dft", "energy_above_hull_meV_per_atom": 1, "magnetic_order": "none"}, "notes_on_the_results": {"notes": ["Without the coupling, neither edge is a threefold level that lies clear of the other bands, so no split-off energy is given.", "Spins at the valence edge: the band's two branches lie 16 meV apart. The edge lies 0.046 Å⁻¹ from the zone-boundary point k = (0, 1, 0), where time reversal makes them meet, and 5.3 meV higher than the band there. Near that point they part by 2αk, with a linear coefficient α of 0.18 eV Å along [0 0 1] and next to nothing across it. The spins keep mostly to one axis, along [0 0 1]. Their component along it makes up 95% of their squared length, with each direction of k weighted by its splitting squared. Rashba's pattern makes up 0% of the spins' squared length, with the same weights.", "Spins at the conduction edge: the band's two branches lie 17 meV apart. The edge lies 0.022 Å⁻¹ from Γ, where time reversal makes them meet, and 4.1 meV lower than the band there. Near Γ they part by 2αk, with a linear coefficient α of 0.38 eV Å along [0 1 0], 0.28 along [1 0 0], and 0.08 at right angles to both. The spins turn the opposite way to k as k goes round the point, in Dresselhaus's pattern. Their component along any one axis makes up at most 64% of their squared length, with each direction of k weighted by its splitting squared. Rashba's pattern makes up 0% of the spins' squared length, with the same weights.", "The remaining notes are on the crystal's structure and ground state.", "The ground state's band edges weren't searched for again with spin–orbit coupling, so its gap with that may be too wide."]}, "run_times": {"this_property": ["r²SCAN+SOC single point with band energies (36 atoms, 18 k-points, with a search for the band edges over many further k-points): 3.0 min on 16 vCPUs (AMD EPYC)."]}}